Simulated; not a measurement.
{"formula": "Cu2HgF8", "space_group": "P4/mcc", "property": "electric field gradients and quadrupole couplings", "method": {"name": "r²SCAN", "program": "dft", "known_error": "These runs use's own PAW data, which differ from the ground state's."}, "notes": ["The gradients are for atoms at rest. Vzz is the tensor's principal value of largest size. A coupling is the size of eQVzz/h, for the isotope's tabulated quadrupole moment Q (Stone, IAEA, INDC(NDS)-0833, 2021).", "Spin–orbit coupling is left out, which can move the gradients at and beside Hg. In our tests it moved some heavy elements' by next to nothing, and Bi's in Bi₂Se₃ by over half.", "We haven't compared a gradient at Hg with measurement, so the known error doesn't cover it.", "The remaining notes are on the crystal's structure and ground state.", "In our tests on oxides and fluorides of Cu or Ag that is beyond divalent, the gap in r²SCAN was typically 45 to 65% narrower than HSE06's, which may itself be too wide.", "With spin–orbit coupling a gap in r²SCAN is usually too narrow, so it needn't be nearer the real one than the gap without."], "structure": {"cell": {"a": 5.386, "c": 10.242}, "sites": [["Cu", "4e", 0, 0.5, 0], ["Hg", "2a", 0, 0, 0.25], ["F", "16n", 0.1573, 0.3263, 0.1195]], "relaxed_in": "r²SCAN", "starting_structure": "a guess, made by putting other elements into another crystal's structure, and relaxing or resizing it with learned potentials"}, "values": {"sites": {"Cu": {"Vzz_1e21_V_per_m2": -23.6, "asymmetry": 0.03, "isotope": "63Cu", "quadrupole_coupling_size_MHz": 125, "highest_NQR_line_MHz": 62.7}, "Hg": {"Vzz_1e21_V_per_m2": -0.093, "asymmetry": 0.0, "Vzz_axis": "along c", "isotope": "201Hg", "quadrupole_coupling_size_MHz": 0.866, "highest_NQR_line_MHz": 0.433}, "F": {"Vzz_1e21_V_per_m2": 20.5, "asymmetry": 0.29}}}, "ground_state": {"method": "r²SCAN", "program": "dft", "energy_above_hull_meV_per_atom": 82, "magnetic_order": "none"}, "run_times": {"this_property": ["r²SCAN single point with electric field gradients (22 atoms, 128 k-points): 36 s on 4 vCPUs (Intel Xeon)."]}}